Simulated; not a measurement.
{"formula": "Rb4Hg3F12", "space_group": "R-3m", "property": "band gap", "method": {"name": "HSE06, without phonons or spin–orbit coupling", "program": "dft", "known_error": "In our tests HSE06 left no gap in two magnets that are measured to have one of about 1 eV or more."}, "notes": ["The calculation keeps the crystal's symmetry, so it could miss a gap that needs orbitals or charges to order, or atoms to pair.", "The remaining notes are on the crystal's structure and ground state.", "Without a U, r²SCAN can turn an insulating oxide or halide with moments into a metal.", "r²SCAN can give a metal moments that are too large, or that the real one lacks, and can choose the wrong order."], "caution": "The crystal's structure or ground state is in some doubt; see the notes after the results.", "values": {"band_gap_eV": 0.0, "sizes_of_the_largest_moments_within_atomic_spheres_μB": {"Hg": 0.22, "F": 0.14}}, "structure": {"cell": {"a": 6.258, "c": 29.556}, "sites": [["Rb", "6c", 0, 0, 0.1361], ["Rb", "6c", 0, 0, 0.2864], ["Hg", "3a", 0, 0, 0], ["Hg", "6c", 0, 0, 0.4226], ["F", "18h", 0.1575, 0.8425, 0.2117], ["F", "18h", 0.1642, 0.8358, 0.6247]], "relaxed_in": "r²SCAN", "starting_structure": "a guess, made by putting other elements into another crystal's structure, and relaxing or resizing it with learned potentials"}, "ground_state": {"method": "r²SCAN", "program": "dft", "energy_above_hull_meV_per_atom": 7, "band_gap_eV": 0.0, "band_gap_with_spin_orbit_eV": 0.0, "magnetic_order": "antiferromagnetic"}, "notes_on_the_results": {"notes": ["The valence and conduction bands overlap, by at least 0.41 eV.", "The remaining notes are on the crystal's structure and ground state.", "The Hg ions lie on a symmetry axis and, by a rough count from the net moment, may have their d level partly filled. Uniform strains that split it led to no clearly lower state, but no run started from a Jahn–Teller distortion that alternates from ion to ion. So r²SCAN could have missed a gap that needs such a distortion, or an order of the orbitals or charges."]}, "run_times": {"this_property": ["HSE06 single point with band energies (19 atoms, 49 k-points, bands at 6 k-points, spin-polarised): 3.2 min on 16 vCPUs (Intel Xeon)."]}}